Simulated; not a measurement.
{"reaction": "TaCl4(O2CH) → TaCl4 + O2CH", "what": "Loss of O2CH from tetrachloro(formato)tantalum as a radical, in the gas", "ligands": {"O2CH": "formato"}, "about": "Each species is calculated as one uncharged molecule in vacuum, in its lowest form found, whatever its form in a real solid, liquid or vapour. Molecules are chosen to fill series, and some have never been made.", "series": ["Loss of X from TaCl4X as a radical, in the gas"], "method": {"program": "The DFT code, in Gaussian basis sets, with all electrons and scalar relativity (X2C).", "structures": "Shapes, conformers and spins were searched with the learned potential OrbMol-v2. The lowest few of each spin were then relaxed in PBE0-D3(BJ), which also gave the harmonic vibrations. That used x2c-TZVPPall on C and H, and the energies' basis on other atoms.", "energies": "Single points on those structures, each with a search for lower electronic states, in x2c-TZVPPall (quadruple zeta from K on) with added diffuse functions, and with no counterpoise correction. Open shells are unrestricted, and so is a singlet where that lowers it. Each species has the spin that is lowest in ωB97M-V, which is the main method. ωB97M(2) is a double hybrid. Its second-order term can fail badly for a partly filled d shell, above all in the first row.", "CCSD(T)": "On restricted Hartree–Fock orbitals, in x2c-TZVPPall, plus MP2's change on going to x2c-QZVPPall with added diffuse functions. Hf to Hg instead have cc-pwCVTZ-PP and cc-pwCVQZ-PP, with core potentials. The valence is correlated, with any shells just under it, and the rest is frozen. It isn't extrapolated to a complete basis. Where CCSD(T)'s reference wasn't Hartree–Fock's lowest determinant, both runs of MP2 kept that reference, by maximum overlap. ", "thermal_terms": "An ideal gas at 1 bar, of rigid rotors with PBE0-D3(BJ)'s unscaled harmonic vibrations. The entropy of modes under about 100 cm⁻¹ is damped by Grimme's formula. Only one conformer counts, so entropies and free energies of floppy molecules are rough. All the methods share these terms, and the spin–orbit shift.", "charges_and_bond_orders": "Intrinsic charges and spin populations come from the DFT code's own form of intrinsic atomic orbitals, and bond orders are Wiberg–Mayer indices in similar orbitals.", "spin_orbit_coupling": "Its shift is that of self-consistent two-component PBE0, in a triple-zeta basis with spin–orbit core potentials on heavy atoms. A light degenerate radical has its first-order lowering instead, and a free F, Cl or Br atom has its hydride's shift plus that lowering (an atom's from the DFT code's built-in PBE atom)."}, "check_against_measurements": "This reaction counts as unchecked, as the check had too few cases like it. On 30 measured transition metals' bond enthalpies (nearly all to F, Cl or methyl, and none of them to Zr or Hf), ωB97M-V is off by a mean of 18 kJ/mol (4.8%), and passes the marks that were set beforehand.", "check_of_the_search": "Of 139 random reactions that were searched again, with 2.5 times the effort and other random starts, 0 of 263 species and 2 of 32 saddles came out over 4 kJ/mol lower. The largest fall in a barrier was 41 kJ/mol (13%). The reaction enthalpies moved by a mean of 0.1 kJ/mol (0.04%). That leaves out 1 whose repeat hadn't ended.", "doubts": ["Some of these results are doubtful; see the notes after them."], "products_less_reactants": {"enthalpy_at_298_K_kJ_per_mol": {"ωB97M-V": 401.5, "PBE0-D3(BJ)": 381.5, "r²SCAN-D4": 378.1, "ωB97M(2)": 415.8, "CCSD(T)": 419.8}, "agreement": "The 5 values agree on its sign. They span 42 kJ/mol, or 10% of ωB97M-V's.", "its_parts_kJ_per_mol": {"ωB97M-V electronic energy": 423.7, "spin–orbit shift": -3.4, "PBE0-D3(BJ) zero-point energy": -21.8, "heating to 298 K": 3.1}, "PBE0-D3(BJ)_entropy_at_298_K_J_per_mol_K": 195, "ωB97M-V_Gibbs_energy_at_1_bar_kJ_per_mol": {"298 K": 344, "500 K": 304, "700 K": 266}, "D3(BJ)_dispersion's_part_of_PBE0's_value_kJ_per_mol": 13.5}, "the_broken_bond_in_PBE0-D3(BJ)": {"ligand": "O2CH", "binds": "by 2 of its 2 possible donor atoms", "distances_Å": {"Ta–O": [2.166, 2.168]}, "sum_of_those_bonds'_orders": 0.85, "ligand's_intrinsic_charge_e": -0.38, "ligand's_Bader_charge_e": -0.64, "electronic_energy_to_part_the_unrelaxed_fragments_kJ_per_mol": 483, "their_relaxation_afterwards_kJ_per_mol": {"the rest": -69, "the ligand": -10}}, "ceilings_on_the_rate": {"method": "A rough ceiling, as no path was searched: the equilibrium constant, times the rate at which the two products would rejoin if every collision of hard spheres 5 Å across did so, and at most kT/h. A barrier to rejoining, a change of spin or the need to line up makes the real rate lower, perhaps by powers of ten. It's the forward rate alone, in the high-pressure limit, so a small molecule at a reactor's pressure can be far slower, and a surface far faster. The rates aren't checked against measurements, and an error of 10 kJ/mol changes one 8-fold at 300 °C. The methods share their entropies, whose error can be tenfold too, and isn't in the spread.", "200 °C": {"log10_of_the_rate_per_s": {"ωB97M-V": -24.4, "PBE0-D3(BJ)": -22.2, "r²SCAN-D4": -21.8, "ωB97M(2)": -26.0, "CCSD(T)": -26.4}, "spread_across_methods_in_powers_of_ten": 4.6, "in_ωB97M-V": {"set_by": "the products' parting", "ΔH_kJ_per_mol": 401, "log10_of_the_prefactor_of_exp(−ΔH/RT)_per_s": 19.8}}, "300 °C": {"log10_of_the_rate_per_s": {"ωB97M-V": -16.7, "PBE0-D3(BJ)": -14.9, "r²SCAN-D4": -14.6, "ωB97M(2)": -18.0, "CCSD(T)": -18.4}, "spread_across_methods_in_powers_of_ten": 3.8, "in_ωB97M-V": {"set_by": "the products' parting", "ΔH_kJ_per_mol": 400, "log10_of_the_prefactor_of_exp(−ΔH/RT)_per_s": 19.7}}, "400 °C": {"log10_of_the_rate_per_s": {"ωB97M-V": -11.3, "PBE0-D3(BJ)": -9.8, "r²SCAN-D4": -9.5, "ωB97M(2)": -12.4, "CCSD(T)": -12.8}, "spread_across_methods_in_powers_of_ten": 3.2, "in_ωB97M-V": {"set_by": "the products' parting", "ΔH_kJ_per_mol": 399, "log10_of_the_prefactor_of_exp(−ΔH/RT)_per_s": 19.6}}}, "species": [{"species": "TaCl4(O2CH)", "name": "tetrachloro(formato)tantalum", "formula": "CHCl4O2Ta", "spin": "singlet", "starts_relaxed": {"by the learned potential": 24, "by DFT, until clearly higher": 1}, "in_PBE0-D3(BJ)": {"bonds_to_the_centre": [{"ligand": "Cl", "count": 2, "distances_Å": {"Ta–Cl": 2.263}, "bond_order": 1.1, "relaxed_force_constant_N_per_m": 269, "ligand's_intrinsic_charge_e": -0.23}, {"ligand": "Cl", "count": 2, "distances_Å": {"Ta–Cl": 2.312}, "bond_order": 0.95, "relaxed_force_constant_N_per_m": 227, "ligand's_intrinsic_charge_e": -0.3}, {"ligand": "O2CH", "count": 1, "binds": "by 2 of its 2 possible donor atoms", "distances_Å": {"Ta–O": [2.166, 2.168]}, "sum_of_those_bonds'_orders": 0.85, "ligand's_intrinsic_charge_e": -0.38}], "angles_degrees": {"Cl–Ta–Cl": [93, 108, 168], "Cl–Ta–O": [85, 96, 156], "O–Ta–O": [60]}, "centre's_charge_e": {"intrinsic": 1.45, "Bader": 2.75}, "dipole_moment_D": 1.73, "highest_filled_level_eV": -9.09, "orbital_gap_eV": 5.48, "zero_point_energy_kJ_per_mol": 77.9, "entropy_at_298_K_J_per_mol_K": 435, "strongest_harmonic_infrared_bands_[cm⁻¹,km/mol]": [[374, 211], [384, 91], [405, 105], [1439, 153], [1602, 122]], "atoms_Å": "Ta 0.000 0.000 0.000; Cl 1.596 -1.599 -0.120; Cl -1.638 -1.378 -0.873; Cl -0.885 -0.043 2.082; Cl 1.514 1.665 0.528; O -1.236 1.622 -0.738; C -0.681 1.567 -1.867; O 0.224 0.707 -2.035; H -0.975 2.242 -2.674"}}, {"species": "TaCl4", "name": "tantalum tetrachloride", "formula": "Cl4Ta", "spin": "doublet", "⟨S²⟩_in_ωB97M-V": 0.752, "starts_relaxed": {"by the learned potential": 16, "by DFT, until clearly higher": 5}, "in_PBE0-D3(BJ)": {"bonds_to_the_centre": [{"ligand": "Cl", "count": 4, "distances_Å": {"Ta–Cl": 2.266}, "bond_order": 1.06, "relaxed_force_constant_N_per_m": 278, "ligand's_intrinsic_charge_e": -0.29}], "angles_degrees": {"Cl–Ta–Cl": [103, 124]}, "centre's_charge_e": {"intrinsic": 1.15, "Bader": 2.23}, "centre's_intrinsic_spin_population": 0.91, "dipole_moment_D": 0.0, "highest_filled_level_eV": -5.84, "orbital_gap_eV": 2.72, "zero_point_energy_kJ_per_mol": 12.6, "entropy_at_298_K_J_per_mol_K": 382, "strongest_harmonic_infrared_bands_[cm⁻¹,km/mol]": [[107, 7], [392, 58], [406, 204]], "atoms_Å": "Ta 0.000 0.000 0.000; Cl 0.661 -1.938 -0.971; Cl 1.082 1.975 -0.246; Cl 0.254 -0.437 2.209; Cl -1.998 0.399 -0.992"}}, {"species": "O2CH", "name": "the neutral radical of the formato ligand", "formula": "CHO2", "smiles": "[O]C=O", "spin": "doublet", "⟨S²⟩_in_ωB97M-V": 0.756}], "notes_on_the_results": {"doubts": ["CCSD(T) is unsure for O2CH, whose T1 diagnostic is 0.050.", "The DFT code warned of O2CH in CCSD(T) (other roots, reference not lowest), so that method's value is less sure."]}, "run_times": ["search over shapes, conformers and spins, with the learned potential OrbMol-v2, 3 runs (4 to 9 atoms): 10 to 55 s each on 4 vCPUs (AMD EPYC).", "PBE0-D3(BJ) relaxations and vibrations, in the DFT code (9 atoms): 321 s on 8 vCPUs (AMD EPYC).", "single points in four functionals, with PBE0's charges and bond orders, in the DFT code (9 atoms): 132 s on 8 vCPUs (AMD EPYC).", "PBE0-D3(BJ) relaxations and vibrations, in the DFT code, 2 runs (4 to 5 atoms): 54 to 1,761 s each on 4 vCPUs (AMD EPYC).", "single points in four functionals, with PBE0's charges and bond orders, in the DFT code, 2 runs (4 to 5 atoms): 21 to 140 s each on 4 vCPUs (AMD EPYC).", "PBE0 single points without and with spin–orbit coupling, in the DFT code, 3 runs (4 to 9 atoms): 18 to 47 s each on 4 vCPUs (AMD EPYC).", "CCSD(T) in a triple-zeta basis, and MP2 in a quadruple-zeta one, in the DFT code, 2 runs (5 to 9 atoms): 214 to 302 s each on 16 vCPUs (AMD EPYC).", "CCSD(T) in a triple-zeta basis, and MP2 in a quadruple-zeta one, in the DFT code, 2 runs (4 atoms): 28 to 47 s each on 4 vCPUs (AMD EPYC, Intel Xeon).", "PBE0-D3(BJ) single points of the two unrelaxed fragments, in the DFT code (5 atoms): 28 s on 4 vCPUs (AMD EPYC)."]}